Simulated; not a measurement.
{"formula": "FePd2Pt", "space_group": "P4/mmm", "property": "electric field gradients and quadrupole couplings", "method": {"name": "r²SCAN", "program": "our DFT code", "known_error": "These runs use our DFT code's usual PAW data, as the ground state did."}, "notes": ["The gradients are for atoms at rest. Vzz is the tensor's principal value of largest size. A coupling is the size of eQVzz/h, for the isotope's tabulated quadrupole moment Q (Stone, IAEA, INDC(NDS)-0833, 2021).", "Spin–orbit coupling is left out, which can move the gradients at and beside Pt. In our tests it moved some heavy elements' by next to nothing, and Bi's in Bi₂Se₃ by over half.", "We haven't compared a gradient at Pt with measurement, so the known error doesn't cover it.", "The gradients are those of the magnetic state, whose order, uneven filling of the orbitals or slight distortion can give a site a gradient or an asymmetry that the structure's symmetry forbids. Where it makes a site's atoms differ, the largest is given. An NQR line leaves out the hyperfine field of that order, which would split it.", "The remaining notes are on the crystal's structure and ground state.", "r²SCAN puts the magnetic metals Cr, Fe and Co too low in energy beside many of their compounds, so one that has been made can seem unstable, most of all where that element is among its competing phases.", "r²SCAN can give a metal moments that are too large, or that the real one lacks, and can choose the wrong order."], "caution": "Some of these results are doubtful; see the notes after them.", "structure": {"cell": {"a": 2.731, "c": 7.734}, "sites": [["Fe", "1a", 0, 0, 0], ["Pd", "2h", 0.5, 0.5, 0.2328], ["Pt", "1b", 0, 0, 0.5]], "relaxed_in": "r²SCAN", "starting_structure": "a calculated one from the Alexandria database"}, "values": {"sites": {"Fe": {"Vzz_1e21_V_per_m2": 2.16, "asymmetry": 0.0}, "Pd": {"Vzz_1e21_V_per_m2": 2.89, "asymmetry": 0.0, "isotope": "105Pd", "quadrupole_coupling_size_MHz": 46.2, "highest_NQR_line_MHz": 13.9}, "Pt": {"Vzz_1e21_V_per_m2": -2.21, "asymmetry": 0.0, "Vzz_axis": "along c"}}}, "ground_state": {"method": "r²SCAN", "program": "our DFT code", "energy_above_hull_meV_per_atom": 77, "magnetic_order": "ferromagnetic", "kind_of_order_is_decided_in_this_method": false}, "notes_on_the_results": {"notes": ["By Löwdin's projections in our DFT code, Pt's d orbitals hold 9.06 electrons, and dxy + dx²−y² − (dxz + dyz)/2 − dz² is −0.12, with z along the axis of Vzz. These counts move charge from anions to cations, so they compare only between sites with like neighbours, and to about 0.03 electron. A positive imbalance makes Vzz more positive, but uneven p orbitals, which aren't counted, often outweigh it.", "The gradient at Pd and Pt is what is left of large parts that cancel. In our repeats of gradients over 0.3 × 10²¹ V/m² that passed our other checks, our DFT code's and VASP's sizes differed by over a quarter at 3 of 36 sites of Pd.", "At Fe and Pd, a coarser mesh of k-points may change the gradient by up to a quarter, or by 0.04 × 10²¹ V/m² where it is small.", "The remaining notes are on the crystal's structure and ground state.", "The magnetic order is undecided, since the lowest states are too close to rank with confidence."]}, "run_times": {"this_property": ["Our DFT code, r²SCAN single point with electric field gradients (4 atoms, 16,820 k-points, spin-polarised): 69 s on 16 vCPUs (Intel Xeon).", "Our DFT code, r²SCAN single point with electric field gradients on a coarser k-mesh as a check (4 atoms, 6,776 k-points, spin-polarised): 64 s on 4 vCPUs (Intel Xeon).", "Our DFT code, r²SCAN single point (4 atoms, 3,468 k-points, spin-polarised): 1.9 min on 4 vCPUs (Intel Xeon).", "Together these used 30 vCPU-minutes."]}}